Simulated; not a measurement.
{"formula": "Hf8Co2Pt", "space_group": "C2/m", "property": "plasma frequency and Fermi velocity", "method": {"name": "r²SCAN", "program": "The DFT code and BoltzTraP2 26.3.1", "known_error": "In our tests on 28 metals, its plasma frequencies missed the measured ones by 13% in the median and were mostly too high, most of all in the magnets Fe and FeSn, at 1.7 and 2.6 times the measured."}, "notes": ["BoltzTraP2 interpolated the bands from 2342 irreducible k-points. The sums over the Fermi surface are at 300 K, without spin–orbit coupling. The plasma frequency is Drude's, unscreened. All electrons are taken to have one mean free path λ, which isn't calculated. Correlations that make electrons heavier are left out.", "The remaining notes are on the crystal's structure and ground state.", "r²SCAN puts the magnetic metals Cr, Fe and Co too low in energy beside many of their compounds, so one that has been made can seem unstable, most of all where that element is among its competing phases."], "structure": {"cell": {"a": 16.534, "b": 4.556, "c": 6.025, "beta": 109.94}, "sites": [["Hf", "4i", 0.0933, 0, 0.4811], ["Hf", "4i", 0.1784, 0, 0.0059], ["Hf", "4i", 0.2983, 0, 0.6486], ["Hf", "4i", 0.4702, 0, 0.2332], ["Co", "4i", 0.3309, 0, 0.2673], ["Pt", "2a", 0, 0, 0]], "relaxed_in": "r²SCAN", "starting_structure": "a calculated one from the Alexandria database"}, "values": {"plasma_frequency_eV": 1.86, "rms_fermi_velocity_1e5_m_per_s": 2.18, "resistivity_times_mean_free_path_1e-16_ohm_m2": 37.5, "lowest_plasma_frequency_eV": 1.74, "highest_plasma_frequency_eV": 2.06, "resistivity_times_mean_free_path_along_best_axis_1e-16_ohm_m2": 32.4, "resistivity_times_mean_free_path_along_worst_axis_1e-16_ohm_m2": 41.2}, "ground_state": {"method": "r²SCAN", "program": "dft", "energy_above_hull_meV_per_atom": 112, "magnetic_order": "none"}, "notes_on_the_results": {"notes": ["The plasma frequency is 2.06 eV at 20° from [10−1], 1.76 along b and 1.74 at 32° from [101], with a root mean square of 1.86. On their own k-mesh, these sums have 0.54 states per eV and atom at the Fermi level.", "The resistivity times λ is 32.4 × 10⁻¹⁶ Ω m² at 16° from [10−1], 40.2 at 33° from the normal to the ab plane and 41.2 along b, with a harmonic mean of 37.5."]}, "run_times": {"this_property": ["r²SCAN single point with band energies, 8 runs (11 atoms, 243 k-points): from 16 s (bands at 94 k-points) to 90 s (bands at 684 k-points) on 16 vCPUs (Intel Xeon), summing to 8.0 min.", "BoltzTraP2, band interpolation and Boltzmann transport, 4 runs (11 atoms, 7 bands): from 4 s (94 irreducible k-points) to 33 s (2,342 irreducible k-points) on 4 vCPUs (AMD EPYC), summing to 46 s.", "Together these used 2.2 vCPU-hours."]}}